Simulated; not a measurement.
{"formula": "SrIr2GeSi", "space_group": "I4mm", "property": "plasma frequency and Fermi velocity", "method": {"name": "r²SCAN", "program": "Our DFT code and BoltzTraP2 26.3.1", "known_error": "In our tests on 28 metals, its plasma frequencies missed the measured ones by 13% in the median and were mostly too high, most of all in the magnets Fe and FeSn, at 1.7 and 2.6 times the measured."}, "notes": ["BoltzTraP2 interpolated the bands from 210 irreducible k-points. The sums over the Fermi surface are at 300 K, without spin–orbit coupling. The plasma frequency is Drude's, unscreened. All electrons are taken to have one mean free path λ, which isn't calculated. Correlations that make electrons heavier are left out."], "structure": {"cell": {"a": 4.16, "c": 10.642}, "sites": [["Sr", "2a", 0, 0, 0], ["Ir", "4b", 0, 0.5, 0.2458], ["Ge", "2a", 0, 0, 0.3731], ["Si", "2a", 0, 0, 0.6381]], "relaxed_in": "r²SCAN", "starting_structure": "a calculated one from the Open Quantum Materials Database"}, "values": {"plasma_frequency_eV": 4.07, "rms_fermi_velocity_1e5_m_per_s": 7.03, "resistivity_times_mean_free_path_1e-16_ohm_m2": 21.5, "lowest_plasma_frequency_eV": 3.57, "highest_plasma_frequency_eV": 4.91, "resistivity_times_mean_free_path_along_best_axis_1e-16_ohm_m2": 16.4, "resistivity_times_mean_free_path_along_worst_axis_1e-16_ohm_m2": 25.5}, "ground_state": {"method": "r²SCAN", "program": "our DFT code", "energy_above_hull_meV_per_atom": 0, "magnetic_order": "none"}, "repeats": [{"of": "a sum over the Fermi surface", "report": ["Fermi surface at 300 K, on the structure that our DFT code relaxed, by BoltzTraP2 on VASP's bands in r²SCAN without spin–orbit coupling.", "The plasma frequency is 3.57 eV in the ab plane and 4.91 along c, with a root mean square of 4.07. The root-mean-square velocity is 7.03 × 10⁵ m/s. On its own k-mesh and at 300 K, this sum has 0.24 states per eV and atom at the Fermi level.", "With one mean free path for all electrons, the resistivity times that path is 25.5 × 10⁻¹⁶ Ω m² in the ab plane and 16.4 along c, with a harmonic mean of 21.5.", "Each run chooses its own uniform k-mesh, which here has 2,304 points, so part of any difference from another run may be the mesh's."], "run_times": {"this_calculation": ["BoltzTraP2, band interpolation and Boltzmann transport, 2 runs (5 atoms, 4 bands): 5 s (89 irreducible k-points) and 5 s (210 irreducible k-points) on 4 vCPUs (AMD EPYC)."]}}], "notes_on_the_results": {"notes": ["The plasma frequency is 3.57 eV in the ab plane and 4.91 along c, with a root mean square of 4.07. On their own k-mesh, these sums have 0.24 states per eV and atom at the Fermi level.", "The resistivity times λ is 25.5 × 10⁻¹⁶ Ω m² in the ab plane and 16.4 along c, with a harmonic mean of 21.5."]}, "run_times": {"this_property": ["Our DFT code, r²SCAN single point with band energies, 3 runs (5 atoms, 512 k-points): from 14 s (bands at 89 k-points) to 34 s (bands at 210 k-points) on 4 vCPUs (AMD EPYC), summing to 80 s.", "BoltzTraP2, band interpolation and Boltzmann transport, 2 runs (5 atoms, 4 bands): 5 s (89 irreducible k-points) and 6 s (210 irreducible k-points) on 4 vCPUs (AMD EPYC).", "Together these used 6.1 vCPU-minutes."]}}